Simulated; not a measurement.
{"series": "A vacancy of O at the interface, for amorphous SiO₂ between electrodes, by the electrode", "what_changes": "the electrode", "about": "These values are gathered from the members' own records, and the series may have further members that aren't given here. A pair of members is compared in the methods that have both. The methods disagree on it if two put it in opposite orders, each by more than any stated margin, and it's otherwise too close to tell if one is within that margin. Signs are counted likewise. A percentage is null where the mean size is within the margin. Agreement between methods doesn't show that they're right.", "quantities": [{"quantity": "the formation energy at the electrode's Fermi level, with atoms from their elements, in eV", "methods_and_checks": ["Plane-wave PAW DFT, with waves that fade out about a cutoff of 510 eV and end at 561, a shifted 2×2×1 k-mesh and 0.2 eV of Gaussian smearing, extrapolated to none. The meta-GGA r²SCAN relaxed all the atoms, and so did the screened hybrid HSE06 for a defect that was put over 3.5 Å into the oxide. The other values, with the meta-GGA LAK's and the GGA PBEsol's, are single points on r²SCAN's structures. Each functional's last run had a search for lower electronic states, and a free spin unless a note says otherwise. A hybrid gives the oxide the widest gap of these, and is the least suited to the metal. Against 10 measured barriers for electrons, in stacks with stoichiometric interfaces, HSE06 was 1.34 eV off on average (42% of their size), mostly too low. That failed our check, as it did no better between like cases than predicting no change. Against 8 measured barriers for electrons, in stacks with oxidised interfaces, HSE06 was 0.80 eV off on average (25% of their size), mostly too low. That failed our check, as it did no better between like cases than predicting no change. A defect's shift of the barrier had the measured sign in 9 of 9 cases in HSE06, as a median over sites, though 7 of those medians were under 0.1 eV. No formation energy or size of a shift was checked. The members also differ in their sites' own bonding. Each stack has its own density, of 6 to 11 × 10¹³ defects per cm², and no energy is corrected to a lone defect."], "members": [{"member": "Mo(110) with 1.8 more O per nm², 1.6 Å from the electrode's outer plane at interface 2, where O115 had three Mo and one Si", "note": "It's only metastable here: a relaxation in which the vacancy hopped or its surroundings rebonded gave a lower formation energy, of about 4.21 eV in r²SCAN. The barrier's shift is this form's, and not the defect's in general. In r²SCAN another form, in which no atom has left its site, is 0.47 eV higher, and at this cell's density shifts it by +0.20 eV instead of +0.09. ", "HSE06": 4.24, "LAK": 4.81, "r²SCAN": 4.48, "PBEsol": 4.08}, {"member": "Mo(110) with 1.8 more O per nm², 1.7 Å from the electrode's outer plane at interface 1, where O193 had two Mo and one Si", "note": "It's only metastable here: a relaxation in which the vacancy hopped or its surroundings rebonded gave a lower formation energy, of about 3.64 eV in r²SCAN. In r²SCAN the bonding also changed over 5 Å from the defect (Mo7–O154 and Mo11–O122), which is particular to this model, and the bands' shifts include that dipole. ", "HSE06": 4.22, "LAK": 4.4, "r²SCAN": 4.49, "PBEsol": 4.26}, {"member": "Pt(111), 1.5 Å from the electrode's outer plane at interface 1, where O137 had two Pt and one Si", "note": "In r²SCAN the bonding also changed over 5 Å from the defect (Pt2–O132 and Pt5–O186), which is particular to this model, and the bands' shifts include that dipole. With a free spin HSE06 makes a false magnet of this electrode (0.54 μB on its average atom), so its values here have no spin. With a free spin LAK makes a false magnet of this electrode (0.50 μB on its average atom), so its values here have no spin. ", "HSE06": 1.59, "LAK": 1.44, "r²SCAN": 1.77, "PBEsol": 1.82}, {"member": "Pt(111), 1.7 Å from the electrode's outer plane at interface 2, where O186 had two Pt and one Si", "note": "In r²SCAN the bonding also changed over 5 Å from the defect (Pt13–O132), which is particular to this model, and the bands' shifts include that dipole. Atoms there moved by up to 1.0 Å, so in another cell the energy could differ by half an eV or more. The barrier's shift is this form's, and not the defect's in general. In r²SCAN another form, in which no atom has left its site, is 0.66 eV higher, and at this cell's density shifts it by +0.05 eV instead of −0.20. With a free spin HSE06 makes a false magnet of this electrode (0.54 μB on its average atom), so its values here have no spin. With a free spin LAK makes a false magnet of this electrode (0.50 μB on its average atom), so its values here have no spin. ", "HSE06": 2.08, "LAK": 2.14, "r²SCAN": 2.36, "PBEsol": 2.34}, {"member": "Ru(0001) with 1.1 more O per nm², 1.8 Å from the electrode's outer plane at interface 2, where O183 had two Ru and one Si", "note": "With a free spin HSE06 makes a false magnet of this electrode (0.32 μB on its average atom), so its values here have no spin.", "HSE06": 4.18, "LAK": 4.35, "r²SCAN": 4.31, "PBEsol": 4.01}, {"member": "Ru(0001) with 1.1 more O per nm², 2.0 Å from the electrode's outer plane at interface 1, where O181 had one Ru and one Si", "note": "With a free spin HSE06 makes a false magnet of this electrode (0.32 μB on its average atom), so its values here have no spin.", "HSE06": 3.54, "LAK": 3.51, "r²SCAN": 3.68, "PBEsol": 3.42}, {"member": "TaN(001) with 4.0 more O per nm², 2.0 Å from the electrode's outer plane at interface 2, where O139 had one Si and one Ta", "note": "In the scavenging energy for a vacancy of N, the O ended 1.8 Å from that site, in a void beside it. ", "HSE06": 5.46, "LAK": 5.8, "r²SCAN": 5.74, "PBEsol": 5.27}, {"member": "TaN(001) with 4.0 more O per nm², 2.2 Å from the electrode's outer plane at interface 1, where O275 had one Si and one Ta", "note": "In the scavenging energy for a vacancy of N, the O ended 1.8 Å from that site, in a void beside it. ", "HSE06": 6.04, "LAK": 6.13, "r²SCAN": 6.2, "PBEsol": 5.87}, {"member": "TiN(001) with 1.7 more O per nm², 1.9 Å from the electrode's outer plane at interface 2, where O150 had one Si and one Ti", "HSE06": 4.99, "LAK": 5.2, "r²SCAN": 5.19, "PBEsol": 4.83}, {"member": "TiN(001) with 1.7 more O per nm², 2.0 Å from the electrode's outer plane at interface 1, where O241 had two Si and one Ti", "HSE06": 5.41, "LAK": 5.59, "r²SCAN": 5.59, "PBEsol": 5.18}, {"member": "W(110) with 1.8 more O per nm², 1.7 Å from the electrode's outer plane at interface 1, where O120 had two W and one Si", "note": "The barrier's shift is this form's, and not the defect's in general. In r²SCAN another form, in which no atom has left its site, is 0.85 eV higher, and at this cell's density shifts it by +0.37 eV instead of +0.12. ", "HSE06": 3.73, "LAK": 3.9, "r²SCAN": 3.96, "PBEsol": 3.67}, {"member": "W(110) with 1.8 more O per nm², 1.7 Å from the electrode's outer plane at interface 2, where O209 had two W and one Si", "note": "In r²SCAN the bonding also changed over 5 Å from the defect (W71–O155), which is particular to this model, and the bands' shifts include that dipole. ", "HSE06": 3.77, "LAK": 4.2, "r²SCAN": 4.1, "PBEsol": 3.74}], "agreement": {"margin": 0.05, "all methods": {"on_each_member's_sign": {"agree": 12, "disagree": 0}, "on_each_pair's_order": {"agree": 62, "disagree": 1, "too_close_to_tell": 3}}, "LAK against HSE06": {"on_each_member's_sign": {"agree": 12, "disagree": 0}, "on_each_pair's_order": {"agree": 62, "disagree": 0, "too_close_to_tell": 4}, "mean_difference": 0.185, "mean_absolute_difference_as_percent_of_the_mean_size": 5.2, "mean_absolute_difference_in_changes_between_members_as_percent_of_their_mean_size": 14.6}, "r²SCAN against HSE06": {"on_each_member's_sign": {"agree": 12, "disagree": 0}, "on_each_pair's_order": {"agree": 62, "disagree": 0, "too_close_to_tell": 4}, "mean_difference": 0.218, "mean_absolute_difference_as_percent_of_the_mean_size": 5.3, "mean_absolute_difference_in_changes_between_members_as_percent_of_their_mean_size": 4.9}, "PBEsol against HSE06": {"on_each_member's_sign": {"agree": 12, "disagree": 0}, "on_each_pair's_order": {"agree": 62, "disagree": 0, "too_close_to_tell": 4}, "mean_difference": -0.0633, "mean_absolute_difference_as_percent_of_the_mean_size": 3.7, "mean_absolute_difference_in_changes_between_members_as_percent_of_their_mean_size": 11.7}}}, {"quantity": "the shift of the electron barrier at the nearer interface, scaled in proportion to 10¹⁴ defects per cm², in eV", "methods_and_checks": ["Plane-wave PAW DFT, with waves that fade out about a cutoff of 510 eV and end at 561, a shifted 2×2×1 k-mesh and 0.2 eV of Gaussian smearing, extrapolated to none. The meta-GGA r²SCAN relaxed all the atoms, and so did the screened hybrid HSE06 for a defect that was put over 3.5 Å into the oxide. The other values, with the meta-GGA LAK's and the GGA PBEsol's, are single points on r²SCAN's structures. Each functional's last run had a search for lower electronic states, and a free spin unless a note says otherwise. A hybrid gives the oxide the widest gap of these, and is the least suited to the metal. Against 10 measured barriers for electrons, in stacks with stoichiometric interfaces, HSE06 was 1.34 eV off on average (42% of their size), mostly too low. That failed our check, as it did no better between like cases than predicting no change. Against 8 measured barriers for electrons, in stacks with oxidised interfaces, HSE06 was 0.80 eV off on average (25% of their size), mostly too low. That failed our check, as it did no better between like cases than predicting no change. A defect's shift of the barrier had the measured sign in 9 of 9 cases in HSE06, as a median over sites, though 7 of those medians were under 0.1 eV. No formation energy or size of a shift was checked. The members also differ in their sites' own bonding. Each stack has its own density, of 6 to 11 × 10¹³ defects per cm², and no energy is corrected to a lone defect."], "members": [{"member": "Mo(110) with 1.8 more O per nm², 1.6 Å from the electrode's outer plane at interface 2, where O115 had three Mo and one Si", "note": "It's only metastable here: a relaxation in which the vacancy hopped or its surroundings rebonded gave a lower formation energy, of about 4.21 eV in r²SCAN. The barrier's shift is this form's, and not the defect's in general. In r²SCAN another form, in which no atom has left its site, is 0.47 eV higher, and at this cell's density shifts it by +0.20 eV instead of +0.09. ", "HSE06": 0.11, "LAK": 0.13, "r²SCAN": 0.1, "PBEsol": 0.07}, {"member": "Mo(110) with 1.8 more O per nm², 1.7 Å from the electrode's outer plane at interface 1, where O193 had two Mo and one Si", "note": "It's only metastable here: a relaxation in which the vacancy hopped or its surroundings rebonded gave a lower formation energy, of about 3.64 eV in r²SCAN. In r²SCAN the bonding also changed over 5 Å from the defect (Mo7–O154 and Mo11–O122), which is particular to this model, and the bands' shifts include that dipole. ", "HSE06": 0.17, "LAK": 0.17, "r²SCAN": 0.16, "PBEsol": 0.16}, {"member": "Pt(111), 1.5 Å from the electrode's outer plane at interface 1, where O137 had two Pt and one Si", "note": "In r²SCAN the bonding also changed over 5 Å from the defect (Pt2–O132 and Pt5–O186), which is particular to this model, and the bands' shifts include that dipole. With a free spin HSE06 makes a false magnet of this electrode (0.54 μB on its average atom), so its values here have no spin. With a free spin LAK makes a false magnet of this electrode (0.50 μB on its average atom), so its values here have no spin. ", "HSE06": 0.07, "LAK": 0.06, "r²SCAN": 0.07, "PBEsol": 0.08}, {"member": "Pt(111), 1.7 Å from the electrode's outer plane at interface 2, where O186 had two Pt and one Si", "note": "In r²SCAN the bonding also changed over 5 Å from the defect (Pt13–O132), which is particular to this model, and the bands' shifts include that dipole. Atoms there moved by up to 1.0 Å, so in another cell the energy could differ by half an eV or more. The barrier's shift is this form's, and not the defect's in general. In r²SCAN another form, in which no atom has left its site, is 0.66 eV higher, and at this cell's density shifts it by +0.05 eV instead of −0.20. With a free spin HSE06 makes a false magnet of this electrode (0.54 μB on its average atom), so its values here have no spin. With a free spin LAK makes a false magnet of this electrode (0.50 μB on its average atom), so its values here have no spin. ", "HSE06": -0.2, "LAK": -0.2, "r²SCAN": -0.2}, {"member": "Ru(0001) with 1.1 more O per nm², 1.8 Å from the electrode's outer plane at interface 2, where O183 had two Ru and one Si", "note": "With a free spin HSE06 makes a false magnet of this electrode (0.32 μB on its average atom), so its values here have no spin.", "HSE06": 0.32, "LAK": 0.3, "r²SCAN": 0.3, "PBEsol": 0.29}, {"member": "Ru(0001) with 1.1 more O per nm², 2.0 Å from the electrode's outer plane at interface 1, where O181 had one Ru and one Si", "note": "With a free spin HSE06 makes a false magnet of this electrode (0.32 μB on its average atom), so its values here have no spin.", "HSE06": 0.09, "LAK": 0.08, "r²SCAN": 0.09, "PBEsol": 0.1}, {"member": "TaN(001) with 4.0 more O per nm², 2.0 Å from the electrode's outer plane at interface 2, where O139 had one Si and one Ta", "note": "In the scavenging energy for a vacancy of N, the O ended 1.8 Å from that site, in a void beside it. ", "HSE06": 0.15, "LAK": 0.15, "r²SCAN": 0.15, "PBEsol": 0.16}, {"member": "TaN(001) with 4.0 more O per nm², 2.2 Å from the electrode's outer plane at interface 1, where O275 had one Si and one Ta", "note": "In the scavenging energy for a vacancy of N, the O ended 1.8 Å from that site, in a void beside it. ", "HSE06": 0.33, "LAK": 0.31, "r²SCAN": 0.31, "PBEsol": 0.3}, {"member": "TiN(001) with 1.7 more O per nm², 1.9 Å from the electrode's outer plane at interface 2, where O150 had one Si and one Ti", "HSE06": 0.26, "LAK": 0.24, "r²SCAN": 0.24, "PBEsol": 0.26}, {"member": "TiN(001) with 1.7 more O per nm², 2.0 Å from the electrode's outer plane at interface 1, where O241 had two Si and one Ti", "HSE06": 0.03, "LAK": 0.03, "r²SCAN": 0.02, "PBEsol": 0.02}, {"member": "W(110) with 1.8 more O per nm², 1.7 Å from the electrode's outer plane at interface 1, where O120 had two W and one Si", "note": "The barrier's shift is this form's, and not the defect's in general. In r²SCAN another form, in which no atom has left its site, is 0.85 eV higher, and at this cell's density shifts it by +0.37 eV instead of +0.12. ", "HSE06": 0.14, "LAK": 0.14, "r²SCAN": 0.14, "PBEsol": 0.14}, {"member": "W(110) with 1.8 more O per nm², 1.7 Å from the electrode's outer plane at interface 2, where O209 had two W and one Si", "note": "In r²SCAN the bonding also changed over 5 Å from the defect (W71–O155), which is particular to this model, and the bands' shifts include that dipole. ", "HSE06": 0.09, "LAK": 0.1, "r²SCAN": 0.1, "PBEsol": 0.1}]}, {"quantity": "the energy of moving that O atom to a place between the electrode's inner atoms, in eV", "methods_and_checks": ["Plane-wave PAW DFT, with waves that fade out about a cutoff of 510 eV and end at 561, a shifted 2×2×1 k-mesh and 0.2 eV of Gaussian smearing, extrapolated to none. The meta-GGA r²SCAN relaxed all the atoms, and so did the screened hybrid HSE06 for a defect that was put over 3.5 Å into the oxide. The other values, with the meta-GGA LAK's and the GGA PBEsol's, are single points on r²SCAN's structures. Each functional's last run had a search for lower electronic states, and a free spin unless a note says otherwise. A hybrid gives the oxide the widest gap of these, and is the least suited to the metal. Against 10 measured barriers for electrons, in stacks with stoichiometric interfaces, HSE06 was 1.34 eV off on average (42% of their size), mostly too low. That failed our check, as it did no better between like cases than predicting no change. Against 8 measured barriers for electrons, in stacks with oxidised interfaces, HSE06 was 0.80 eV off on average (25% of their size), mostly too low. That failed our check, as it did no better between like cases than predicting no change. A defect's shift of the barrier had the measured sign in 9 of 9 cases in HSE06, as a median over sites, though 7 of those medians were under 0.1 eV. No formation energy or size of a shift was checked. The members also differ in their sites' own bonding. Each stack has its own density, of 6 to 11 × 10¹³ defects per cm², and no energy is corrected to a lone defect."], "members": [{"member": "Mo(110) with 1.8 more O per nm², 1.6 Å from the electrode's outer plane at interface 2, where O115 had three Mo and one Si", "note": "It's only metastable here: a relaxation in which the vacancy hopped or its surroundings rebonded gave a lower formation energy, of about 4.21 eV in r²SCAN. The barrier's shift is this form's, and not the defect's in general. In r²SCAN another form, in which no atom has left its site, is 0.47 eV higher, and at this cell's density shifts it by +0.20 eV instead of +0.09. ", "HSE06": 3.62, "LAK": 3.79, "r²SCAN": 3.52, "PBEsol": 3.15}, {"member": "Mo(110) with 1.8 more O per nm², 1.7 Å from the electrode's outer plane at interface 1, where O193 had two Mo and one Si", "note": "It's only metastable here: a relaxation in which the vacancy hopped or its surroundings rebonded gave a lower formation energy, of about 3.64 eV in r²SCAN. In r²SCAN the bonding also changed over 5 Å from the defect (Mo7–O154 and Mo11–O122), which is particular to this model, and the bands' shifts include that dipole. ", "HSE06": 3.61, "LAK": 3.38, "r²SCAN": 3.52, "PBEsol": 3.33}, {"member": "Pt(111), 1.5 Å from the electrode's outer plane at interface 1, where O137 had two Pt and one Si", "note": "In r²SCAN the bonding also changed over 5 Å from the defect (Pt2–O132 and Pt5–O186), which is particular to this model, and the bands' shifts include that dipole. With a free spin HSE06 makes a false magnet of this electrode (0.54 μB on its average atom), so its values here have no spin. With a free spin LAK makes a false magnet of this electrode (0.50 μB on its average atom), so its values here have no spin. ", "HSE06": 2.27, "LAK": 1.99, "r²SCAN": 2.53, "PBEsol": 2.83}, {"member": "Pt(111), 1.7 Å from the electrode's outer plane at interface 2, where O186 had two Pt and one Si", "note": "In r²SCAN the bonding also changed over 5 Å from the defect (Pt13–O132), which is particular to this model, and the bands' shifts include that dipole. Atoms there moved by up to 1.0 Å, so in another cell the energy could differ by half an eV or more. The barrier's shift is this form's, and not the defect's in general. In r²SCAN another form, in which no atom has left its site, is 0.66 eV higher, and at this cell's density shifts it by +0.05 eV instead of −0.20. With a free spin HSE06 makes a false magnet of this electrode (0.54 μB on its average atom), so its values here have no spin. With a free spin LAK makes a false magnet of this electrode (0.50 μB on its average atom), so its values here have no spin. ", "HSE06": 2.76, "LAK": 2.68, "r²SCAN": 3.12, "PBEsol": 3.35}, {"member": "Ru(0001) with 1.1 more O per nm², 1.8 Å from the electrode's outer plane at interface 2, where O183 had two Ru and one Si", "note": "With a free spin HSE06 makes a false magnet of this electrode (0.32 μB on its average atom), so its values here have no spin.", "HSE06": 5.34, "LAK": 5.22, "r²SCAN": 5.25, "PBEsol": 4.94}, {"member": "Ru(0001) with 1.1 more O per nm², 2.0 Å from the electrode's outer plane at interface 1, where O181 had one Ru and one Si", "note": "With a free spin HSE06 makes a false magnet of this electrode (0.32 μB on its average atom), so its values here have no spin.", "HSE06": 4.7, "LAK": 4.38, "r²SCAN": 4.63, "PBEsol": 4.35}, {"member": "TaN(001) with 4.0 more O per nm², 2.0 Å from the electrode's outer plane at interface 2, where O139 had one Si and one Ta", "note": "In the scavenging energy for a vacancy of N, the O ended 1.8 Å from that site, in a void beside it. ", "HSE06": 4.76, "LAK": 3.64, "r²SCAN": 4.32, "PBEsol": 4.7}, {"member": "TaN(001) with 4.0 more O per nm², 2.2 Å from the electrode's outer plane at interface 1, where O275 had one Si and one Ta", "note": "In the scavenging energy for a vacancy of N, the O ended 1.8 Å from that site, in a void beside it. ", "HSE06": 5.33, "LAK": 3.97, "r²SCAN": 4.79, "PBEsol": 5.3}, {"member": "W(110) with 1.8 more O per nm², 1.7 Å from the electrode's outer plane at interface 1, where O120 had two W and one Si", "note": "The barrier's shift is this form's, and not the defect's in general. In r²SCAN another form, in which no atom has left its site, is 0.85 eV higher, and at this cell's density shifts it by +0.37 eV instead of +0.12. ", "HSE06": 4.6, "LAK": 4.6, "r²SCAN": 4.37, "PBEsol": 3.88}, {"member": "W(110) with 1.8 more O per nm², 1.7 Å from the electrode's outer plane at interface 2, where O209 had two W and one Si", "note": "In r²SCAN the bonding also changed over 5 Å from the defect (W71–O155), which is particular to this model, and the bands' shifts include that dipole. ", "HSE06": 4.64, "LAK": 4.91, "r²SCAN": 4.51, "PBEsol": 3.95}], "agreement": {"margin": 0.05, "all methods": {"on_each_member's_sign": {"agree": 10, "disagree": 0}, "on_each_pair's_order": {"agree": 31, "disagree": 12, "too_close_to_tell": 2}}, "LAK against HSE06": {"on_each_member's_sign": {"agree": 10, "disagree": 0}, "on_each_pair's_order": {"agree": 33, "disagree": 9, "too_close_to_tell": 3}, "mean_difference": -0.307, "mean_absolute_difference_as_percent_of_the_mean_size": 9.5, "mean_absolute_difference_in_changes_between_members_as_percent_of_their_mean_size": 47.6}, "r²SCAN against HSE06": {"on_each_member's_sign": {"agree": 10, "disagree": 0}, "on_each_pair's_order": {"agree": 39, "disagree": 2, "too_close_to_tell": 4}, "mean_difference": -0.107, "mean_absolute_difference_as_percent_of_the_mean_size": 5.5, "mean_absolute_difference_in_changes_between_members_as_percent_of_their_mean_size": 25.5}, "PBEsol against HSE06": {"on_each_member's_sign": {"agree": 10, "disagree": 0}, "on_each_pair's_order": {"agree": 40, "disagree": 1, "too_close_to_tell": 4}, "mean_difference": -0.185, "mean_absolute_difference_as_percent_of_the_mean_size": 10.0, "mean_absolute_difference_in_changes_between_members_as_percent_of_their_mean_size": 43.6}}}, {"quantity": "the energy of moving that O atom to a place in a void beside a vacancy of N that the electrode already has, in eV", "methods_and_checks": ["Plane-wave PAW DFT, with waves that fade out about a cutoff of 510 eV and end at 561, a shifted 2×2×1 k-mesh and 0.2 eV of Gaussian smearing, extrapolated to none. The meta-GGA r²SCAN relaxed all the atoms, and so did the screened hybrid HSE06 for a defect that was put over 3.5 Å into the oxide. The other values, with the meta-GGA LAK's and the GGA PBEsol's, are single points on r²SCAN's structures. Each functional's last run had a search for lower electronic states, and a free spin unless a note says otherwise. A hybrid gives the oxide the widest gap of these, and is the least suited to the metal. Against 10 measured barriers for electrons, in stacks with stoichiometric interfaces, HSE06 was 1.34 eV off on average (42% of their size), mostly too low. That failed our check, as it did no better between like cases than predicting no change. Against 8 measured barriers for electrons, in stacks with oxidised interfaces, HSE06 was 0.80 eV off on average (25% of their size), mostly too low. That failed our check, as it did no better between like cases than predicting no change. A defect's shift of the barrier had the measured sign in 9 of 9 cases in HSE06, as a median over sites, though 7 of those medians were under 0.1 eV. No formation energy or size of a shift was checked. The members also differ in their sites' own bonding. Each stack has its own density, of 6 to 11 × 10¹³ defects per cm², and no energy is corrected to a lone defect."], "members": [{"member": "TaN(001) with 4.0 more O per nm², 2.0 Å from the electrode's outer plane at interface 2, where O139 had one Si and one Ta", "note": "In the scavenging energy for a vacancy of N, the O ended 1.8 Å from that site, in a void beside it. ", "HSE06": 4.43, "LAK": 3.96, "r²SCAN": 4.21, "PBEsol": 4.14}, {"member": "TaN(001) with 4.0 more O per nm², 2.2 Å from the electrode's outer plane at interface 1, where O275 had one Si and one Ta", "note": "In the scavenging energy for a vacancy of N, the O ended 1.8 Å from that site, in a void beside it. ", "HSE06": 5.01, "LAK": 4.29, "r²SCAN": 4.68, "PBEsol": 4.74}], "agreement": {"margin": 0.05, "all methods": {"on_each_member's_sign": {"agree": 2, "disagree": 0}, "on_each_pair's_order": {"agree": 1, "disagree": 0}}, "LAK against HSE06": {"on_each_member's_sign": {"agree": 2, "disagree": 0}, "on_each_pair's_order": {"agree": 1, "disagree": 0}, "mean_difference": -0.595, "mean_absolute_difference_as_percent_of_the_mean_size": 12.6, "mean_absolute_difference_in_changes_between_members_as_percent_of_their_mean_size": 43.1}, "r²SCAN against HSE06": {"on_each_member's_sign": {"agree": 2, "disagree": 0}, "on_each_pair's_order": {"agree": 1, "disagree": 0}, "mean_difference": -0.275, "mean_absolute_difference_as_percent_of_the_mean_size": 5.8, "mean_absolute_difference_in_changes_between_members_as_percent_of_their_mean_size": 19.0}, "PBEsol against HSE06": {"on_each_member's_sign": {"agree": 2, "disagree": 0}, "on_each_pair's_order": {"agree": 1, "disagree": 0}, "mean_difference": -0.28, "mean_absolute_difference_as_percent_of_the_mean_size": 5.9, "mean_absolute_difference_in_changes_between_members_as_percent_of_their_mean_size": 3.4}}}, {"quantity": "the energy of moving that O atom to a place on an inner site of the electrode's N, which is pushed towards the interface or into it, in eV", "methods_and_checks": ["Plane-wave PAW DFT, with waves that fade out about a cutoff of 510 eV and end at 561, a shifted 2×2×1 k-mesh and 0.2 eV of Gaussian smearing, extrapolated to none. The meta-GGA r²SCAN relaxed all the atoms, and so did the screened hybrid HSE06 for a defect that was put over 3.5 Å into the oxide. The other values, with the meta-GGA LAK's and the GGA PBEsol's, are single points on r²SCAN's structures. Each functional's last run had a search for lower electronic states, and a free spin unless a note says otherwise. A hybrid gives the oxide the widest gap of these, and is the least suited to the metal. Against 10 measured barriers for electrons, in stacks with stoichiometric interfaces, HSE06 was 1.34 eV off on average (42% of their size), mostly too low. That failed our check, as it did no better between like cases than predicting no change. Against 8 measured barriers for electrons, in stacks with oxidised interfaces, HSE06 was 0.80 eV off on average (25% of their size), mostly too low. That failed our check, as it did no better between like cases than predicting no change. A defect's shift of the barrier had the measured sign in 9 of 9 cases in HSE06, as a median over sites, though 7 of those medians were under 0.1 eV. No formation energy or size of a shift was checked. The members also differ in their sites' own bonding. Each stack has its own density, of 6 to 11 × 10¹³ defects per cm², and no energy is corrected to a lone defect."], "members": [{"member": "TiN(001) with 1.7 more O per nm², 1.9 Å from the electrode's outer plane at interface 2, where O150 had one Si and one Ti", "HSE06": 3.42, "LAK": 3.01, "r²SCAN": 3.31, "PBEsol": 3.49}, {"member": "TiN(001) with 1.7 more O per nm², 2.0 Å from the electrode's outer plane at interface 1, where O241 had two Si and one Ti", "HSE06": 3.84, "LAK": 3.4, "r²SCAN": 3.7, "PBEsol": 3.83}], "agreement": {"margin": 0.05, "all methods": {"on_each_member's_sign": {"agree": 2, "disagree": 0}, "on_each_pair's_order": {"agree": 1, "disagree": 0}}, "LAK against HSE06": {"on_each_member's_sign": {"agree": 2, "disagree": 0}, "on_each_pair's_order": {"agree": 1, "disagree": 0}, "mean_difference": -0.425, "mean_absolute_difference_as_percent_of_the_mean_size": 11.7, "mean_absolute_difference_in_changes_between_members_as_percent_of_their_mean_size": 7.1}, "r²SCAN against HSE06": {"on_each_member's_sign": {"agree": 2, "disagree": 0}, "on_each_pair's_order": {"agree": 1, "disagree": 0}, "mean_difference": -0.125, "mean_absolute_difference_as_percent_of_the_mean_size": 3.4, "mean_absolute_difference_in_changes_between_members_as_percent_of_their_mean_size": 7.1}, "PBEsol against HSE06": {"on_each_member's_sign": {"agree": 2, "disagree": 0}, "on_each_pair's_order": {"agree": 1, "disagree": 0}, "mean_difference": 0.03, "mean_absolute_difference_as_percent_of_the_mean_size": 1.1, "mean_absolute_difference_in_changes_between_members_as_percent_of_their_mean_size": 19.0}}}, {"quantity": "the energy of moving that O atom to a place in a vacancy of N that the electrode already has, in eV", "methods_and_checks": ["Plane-wave PAW DFT, with waves that fade out about a cutoff of 510 eV and end at 561, a shifted 2×2×1 k-mesh and 0.2 eV of Gaussian smearing, extrapolated to none. The meta-GGA r²SCAN relaxed all the atoms, and so did the screened hybrid HSE06 for a defect that was put over 3.5 Å into the oxide. The other values, with the meta-GGA LAK's and the GGA PBEsol's, are single points on r²SCAN's structures. Each functional's last run had a search for lower electronic states, and a free spin unless a note says otherwise. A hybrid gives the oxide the widest gap of these, and is the least suited to the metal. Against 10 measured barriers for electrons, in stacks with stoichiometric interfaces, HSE06 was 1.34 eV off on average (42% of their size), mostly too low. That failed our check, as it did no better between like cases than predicting no change. Against 8 measured barriers for electrons, in stacks with oxidised interfaces, HSE06 was 0.80 eV off on average (25% of their size), mostly too low. That failed our check, as it did no better between like cases than predicting no change. A defect's shift of the barrier had the measured sign in 9 of 9 cases in HSE06, as a median over sites, though 7 of those medians were under 0.1 eV. No formation energy or size of a shift was checked. The members also differ in their sites' own bonding. Each stack has its own density, of 6 to 11 × 10¹³ defects per cm², and no energy is corrected to a lone defect."], "members": [{"member": "TiN(001) with 1.7 more O per nm², 1.9 Å from the electrode's outer plane at interface 2, where O150 had one Si and one Ti", "HSE06": 0.85, "LAK": 0.68, "r²SCAN": 0.5, "PBEsol": 0.39}, {"member": "TiN(001) with 1.7 more O per nm², 2.0 Å from the electrode's outer plane at interface 1, where O241 had two Si and one Ti", "HSE06": 1.26, "LAK": 1.07, "r²SCAN": 0.89, "PBEsol": 0.73}], "agreement": {"margin": 0.05, "all methods": {"on_each_member's_sign": {"agree": 2, "disagree": 0}, "on_each_pair's_order": {"agree": 1, "disagree": 0}}, "LAK against HSE06": {"on_each_member's_sign": {"agree": 2, "disagree": 0}, "on_each_pair's_order": {"agree": 1, "disagree": 0}, "mean_difference": -0.18, "mean_absolute_difference_as_percent_of_the_mean_size": 17.1, "mean_absolute_difference_in_changes_between_members_as_percent_of_their_mean_size": 4.9}, "r²SCAN against HSE06": {"on_each_member's_sign": {"agree": 2, "disagree": 0}, "on_each_pair's_order": {"agree": 1, "disagree": 0}, "mean_difference": -0.36, "mean_absolute_difference_as_percent_of_the_mean_size": 34.1, "mean_absolute_difference_in_changes_between_members_as_percent_of_their_mean_size": 4.9}, "PBEsol against HSE06": {"on_each_member's_sign": {"agree": 2, "disagree": 0}, "on_each_pair's_order": {"agree": 1, "disagree": 0}, "mean_difference": -0.495, "mean_absolute_difference_as_percent_of_the_mean_size": 46.9, "mean_absolute_difference_in_changes_between_members_as_percent_of_their_mean_size": 17.1}}}]}